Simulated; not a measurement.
{"fragment": "MoOBr2", "formula": "MoOBr2", "face": "Mo₃Si(110)", "about": "Part of a network of reactions for the thermal atomic layer deposition of Mo3Si on itself. The slab was cut from the crystal at rev-vdW-DF2's lattice (a = 4.891 Å), and is 6.7 Å thick, with its lowest 44% of atoms held and Si outermost. In rev-vdW-DF2 it had the lowest surface energy of 15 endings of 5 low-index faces that aren't polar, each in its smallest cell, at chemical potentials midway between those of the film's equilibria with its two neighbouring solids. In rev-vdW-DF2's tests of this slab with Cl, CO and an adatom, a finer k-mesh than the energies' moved an energy of adsorption by up to 0.008 eV (0.5%), a wider cell (where the site was the same) by 0.005 eV (0.3%), and more held layers by 0.05 eV (3.1%), where the percentages are of those energies' mean size.", "method": "Plane-wave PAW DFT. rev-vdW-DF2 made the structures and vibrations, from starts that learned potentials proposed, and r²SCAN+rVV10, optB88-vdW and RPBE are single points on those structures. optB88-vdW is close kin to rev-vdW-DF2, so their agreement shows little, and RPBE has no dispersion, so it binds large fragments too weakly. A star marks what is adsorbed. Each fragment is alone in its cell on a clean face, where a film that grows is crowded and rough. Energies are electronic, with no zero-point energy unless they say so. The slab is Mo48Si24, with its lowest 32 atoms held, in a cell of 1.35 nm² by 22.5 Å, with a dipole correction. Its k-mesh is 2×2 shifted for structures and 3×3 shifted for energies, which are extrapolated from a Gaussian smearing of 0.2 eV. Each energy had a search for lower electronic states. rev-vdW-DF2's also tested for a magnet, and the other methods have spin only where it found one. Free molecules and solids were relaxed in rev-vdW-DF2 too, in cells and meshes of their own, and each method has one cutoff for them and the slab. Atoms count as bonded within 1.22 times the sum of their covalent radii plus 0.1 Å, and hollows of different stacking aren't told apart. Wavenumbers are with the slab held still, so by the reduced mass the stretch of a bond to one of its atoms is too low, by up to about half where that atom is much the lighter.", "search": "The learned potential PET-MAD relaxed 112 starts, which were made by docking it at random sites. It then tried 64 changes to the lowest. Another learned potential relaxed 144 more starts. DFT relaxed 4 of the proposed structures.", "known_errors": ["Against 9 binding energies of H, O and small molecules on Ru, Rh and Ir, derived from measurements, the mean absolute error was 0.33 eV (29% of the mean size) in rev-vdW-DF2, 0.49 (43%) in r²SCAN+rVV10, 0.33 (29%) in optB88-vdW and 0.29 (25%) in RPBE. In rev-vdW-DF2, all of them were too strong. RPBE's error is mostly that of NH₃ and two alkanes, which it binds too weakly or not at all. In rev-vdW-DF2, 7 differences between them of over 0.2 eV (0.61 on average) were 25% off, and 100% had the right sign. So rev-vdW-DF2 missed our pass mark (0.2 eV and 25%, with differences under 50% off and 85% right in sign). Trends between faces are barely tested. No measured case had a halogen, a precursor or a large ligand, or was on Mo or a compound.", "In all 26 whole reactions that were checked against tabulated enthalpies (of metal halides, carbonyls and RuO₄), all four methods put the way from the gaseous precursor to the film too far uphill, by a mean 1.6 to 1.9 eV a molecule (47% to 57% of the mean size). Their spread doesn't show this error, and how it's shared among the steps is unknown.", "A random 75 early fragments were searched again, about three times as hard and from another seed. In rev-vdW-DF2 that found a state over 0.1 eV lower (3% of a mean formation energy) in 6 of them, by at most 0.8 eV. The larger ones among them had had about 50 to 65 starts on PET-MAD, where later ones have 112."], "first_starts_that_became_something_else_on_PET-MAD": {"MoOBr* + Br*": 12, "MoBr2* + O*": 2}, "adsorption_energy_eV": {"reaction": "MoOBr2(g) → MoOBr2*", "unpaired_electrons_in_the_gas": 2, "rev-vdW-DF2": -4.2, "r²SCAN+rVV10": -4.12, "optB88-vdW": -4.09, "RPBE": -2.37, "range": "1.83 eV, 50% of their mean size (0.11 eV without RPBE)", "signs": "agree"}, "formation_energy_eV": {"reaction": "Mo(solid) + 2 HBr(g) + H2O(g) → MoOBr2* + 2 H2(g)", "rev-vdW-DF2": -3.27, "r²SCAN+rVV10": -3.33, "optB88-vdW": -3.47, "RPBE": -1.96, "range": "1.51 eV, 50% of their mean size (0.20 eV without RPBE)", "signs": "agree"}, "desorption": {"about": "Whole, by detailed balance with an ideal gas, assuming that every collision sticks with no barrier, on 15 sites a nm². It may react sooner. The adsorbate's atoms vibrate harmonically on a rigid slab, with imaginary modes and those under 50 cm⁻¹ raised to that, which understates the entropy of what is loosely bound.", "°C": [200, 300, 400], "rev-vdW-DF2_zero_point_change_on_adsorbing_eV": 0.03, "free_energy_of_adsorption_at_10_Pa_eV": {"rev-vdW-DF2": [-2.69, -2.38, -2.08], "r²SCAN+rVV10": [-2.61, -2.31, -2.01], "optB88-vdW": [-2.58, -2.28, -1.98], "RPBE": [-0.86, -0.55, -0.25]}, "log10_rate_constant_per_s": {"rev-vdW-DF2": [-24.9, -17.3, -12.0], "r²SCAN+rVV10": [-24.1, -16.6, -11.4], "optB88-vdW": [-23.8, -16.4, -11.2], "RPBE": [-5.4, -1.2, 1.7], "range": [19.5, 16.1, 13.7], "range_without_RPBE": [1.1, 0.9, 0.8]}}, "in_rev-vdW-DF2": {"bonded": "Mo to 3 Mo and 2 Si; Br to 1 Mo and 1 Si; Br to 1 Mo; O to 1 Mo and 1 Si", "bonds_to_the_slab_Å": {"Mo1–Si(s)": [2.41, 2.66], "Mo1–Mo(s)": [2.71, 2.73, 2.96], "Br2–Si(s)": [2.77], "Br2–Mo(s)": [2.97], "Br3–Mo(s)": [2.82], "O4–Si(s)": [1.74], "O4–Mo(s)": [2.18]}, "own_bonds_Å": {"Mo1–Br2": 2.81, "Mo1–Br3": 2.67, "Mo1–O4": 2.04}, "bader_charge_e": -1.58, "bader_charges_e": {"Mo1": 0.72, "Br2": -0.48, "Br3": -0.49, "O4": -1.33}, "work_function_eV": {"clean": 4.7, "with_it": 5.04}, "d_band_centre_of_the_bonded_atoms_when_clean_eV": -0.33, "largest_move_of_a_slab_atom_Å": 0.17, "wavenumbers_cm-1": "52 61 70 87 106 119 170 187 210 318 438 523", "poses_and_their_eV_above_it_on_the_structures_mesh": [["Mo to 3 Mo and 2 Si; Br to 1 Mo and 1 Si; Br to 1 Mo; O to 1 Mo and 1 Si", 0.0], ["Mo to 3 Mo and 2 Si; Br to 1 Mo; Br to 1 Mo and 1 Si; O to 1 Mo and 1 Si", 0.0], ["Mo to 4 Mo and 2 Si; Br to 1 Mo (×2); O to 2 Mo and 1 Si", 0.24], ["Mo to 2 Mo and 2 Si; Br to 1 Mo; O to 1 Mo", 0.46]], "structure_Å": "Mo1 0.00 0.00 0.94; Br2 -2.56 -0.12 2.10; Br3 0.57 -2.34 2.10; O4 -0.32 2.01 1.13; Mo(s) 0.60 -0.77 -1.61; Mo(s) -1.43 0.64 -1.57; Mo(s) 1.01 1.99 -0.59; Si(s) 2.53 -0.03 0.11; Si(s) -1.55 -1.56 -0.04; Mo(s) -3.88 -0.60 -0.52; Mo(s) 0.21 -3.43 -0.48; Si(s) -1.42 2.84 0.09"}, "run_times": ["a search for a fragment's poses with the learned potential PET-MAD (76 atoms): 520 s on 16 vCPUs (AMD EPYC).", "relaxations with a learned potential, and not DFT (76 atoms): 16 s on one shared H100.", "rev-vdW-DF2 relaxation of a slab, 5 runs (72 to 76 atoms): 31 to 219 s each on 16 vCPUs (AMD EPYC).", "rev-vdW-DF2 single point on a slab, with a search for lower electronic states, 3 runs (72 to 76 atoms): 19 to 395 s each on 16 vCPUs (AMD EPYC).", "r²SCAN+rVV10 single point on a slab, with a search for lower electronic states, 2 runs (72 to 76 atoms): 95 to 187 s each on 16 vCPUs (AMD EPYC).", "optB88-vdW single point on a slab, with a search for lower electronic states, 2 runs (72 to 76 atoms): 30 to 65 s each on 16 vCPUs (AMD EPYC).", "RPBE single point on a slab, with a search for lower electronic states, 2 runs (72 to 76 atoms): 39 to 42 s each on 16 vCPUs (AMD EPYC).", "rev-vdW-DF2 force constants of an adsorbate by finite differences in the DFT code (76 atoms): 509 s on 16 vCPUs (AMD EPYC)."]}